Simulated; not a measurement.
{"material": "amorphous La₀.₈Ta₀.₂O₁.₇ on InGaAs₂", "family": "amorphous insulators on silicon, germanium and other cubic channels", "design": {"channel": "InGaAs2", "host": "La", "guest": "Ta", "share": 0.2, "nitrogen": 0}, "what": "one periodic stack of amorphous La₀.₈Ta₀.₂O₁.₇ and InGaAs₂(001), with two interfaces", "formula": "Ga24In24La37Ta9As40O90", "method": "A stack is periodic, with two abrupt interfaces on InGaAs₂(001), and has no native oxide, interlayer, hydrogen or fixed charge. Both of the channel's faces end in Ga and In. The insulator has just enough extra anions to take the electrons of the faces' cut bonds. The channel is an unstrained, ordered cell of eight atoms, and not a random alloy. The insulator was melted and quenched between the faces by the learned potential PET-MAD, with every mass set to 25 u, under restraints that keep the channel whole, its back bonds free of anions, the anions apart and the film unpolarised. Then r²SCAN relaxed it for up to about eight steps at one k-point, with the channel's inner planes held, and lined up the two sides by the potentials at their atoms. The insulator's edges are medians over 6 cells of the glass alone, which PET-MAD quenched and r²SCAN relaxed. They are from PBE0 with 1/ε∞ of exact exchange, in one snapshot of PET-MAD's zero-point and 300 K vibrations. The channel's edges are HSE06's at r²SCAN's lattice, with the valence edge raised as spin–orbit coupling raises r²SCAN's. The code is our DFT code, but for the channel's lattice and spin–orbit shift and the glass's ε∞, which are VASP's.", "check_against_measurements": {"summary": "This method failed its check, against internal photoemission from one group on 12 channels and photoemission from seven groups on silicon. Between channels, a change in the insulator's conduction edge over the channel's valence edge was 0.68 eV off (root mean square), where 0.5 was allowed and predicting no change gives 0.70. A change of insulator was 0.69 eV off for electrons, against 0.64, and 0.87 for holes, against 0.92. Without silica, both were about twice as far off as predicting no change. Against internal photoemission, the conduction edges of insulators other than silica lay 0.5 eV too low on silicon, on average, and 0.5 eV too high on germanium. Barriers for holes were 0.7 eV too high on average, and Al₂O₃'s and HfO₂'s on silicon 0.9 to 2.3 eV too high. Nine of the alloy channels weren't compared, SiGe among them. The channel's gap, which the barrier for electrons subtracts, is unchecked, as are the density, the permittivity and the bonds.", "properties": {}}, "caveats": ["The potential feels no long-range field, and it sets where the ions near the interface end up, and so the interface's dipole. Melting eight pairs again in r²SCAN moved their mean barriers by up to 0.7 eV, and the standard errors leave that out.", "A stack has a gap if r²SCAN gives it over 0.3 eV at its one k-point. The others are averaged in, and the mean is unsound if they are the majority.", "By our own rule, a cell is partly crystallised if its cations' strongest Bragg peak is over half a perfect crystal's. Glassy ones have 0.15 to 0.4 of it, and some lie between.", "The hybrid's gaps of these glasses can miss those of real films by about 2 eV either way. Silica's is 9.9 eV against a measured 8.9 (Afanas'ev and Stesmans, 2000)."], "this_stack": {"electron_barrier_ev": 2.886, "hole_barrier_ev": 2.078, "r2scan_gap_at_one_k_point_ev": 1.611}, "mean_of_all_stacks": {"electron_barrier_ev": 2.931, "hole_barrier_ev": 2.033, "percent_with_a_gap": 100.0}, "partly_crystallised": false, "strongest_bragg_peak_of_the_cations": 0.255, "mean_atom_of_the_channel_faces": {"bonds_to_insulator_anions": 2.062, "bonds_to_insulator_cations": 0.0, "bonds_along_the_face": 0.0, "share_with_under_four_bonds": 0.0}, "largest_force_left_ev_angstrom": 0.069, "quench_ps": 13.8, "structure_from_learned_potential": {"lattice_angstrom": [[11.782, 0.0, 0.0], [0.0, 11.782, 0.0], [0.0, 0.0, 33.014]], "sites_fractional": [["Ga", 0.9954, 0.9754, 0.4492], ["In", 0.2671, 0.2855, 0.4449], ["Ga", 0.0175, 0.5179, 0.4481], ["In", 0.2256, 0.741, 0.4533], ["Ga", 0.5087, 0.0342, 0.4406], ["In", 0.7396, 0.2444, 0.4375], ["Ga", 0.4816, 0.4999, 0.4431], ["In", 0.76, 0.7678, 0.4554], ["As", 0.1131, 0.3821, 0.4014], ["As", 0.3805, 0.1423, 0.3987], ["As", 0.1167, 0.8716, 0.4022], ["As", 0.3752, 0.6378, 0.4035], ["As", 0.6145, 0.388, 0.3998], ["As", 0.8909, 0.1176, 0.4026], ["As", 0.6117, 0.873, 0.4047], ["As", 0.8847, 0.6347, 0.4046], ["Ga", 0.0002, 0.2487, 0.3571], ["In", 0.2501, 0.0014, 0.3573], ["Ga", 0.9991, 0.7485, 0.3568], ["In", 0.2512, 0.5041, 0.3565], ["Ga", 0.5034, 0.2561, 0.355], ["In", 0.749, 0.9972, 0.3575], ["Ga", 0.4997, 0.7527, 0.3571], ["In", 0.7583, 0.5092, 0.357], ["As", 0.1151, 0.125, 0.3123], ["As", 0.385, 0.375, 0.3123], ["As", 0.1151, 0.625, 0.3123], ["As", 0.385, 0.875, 0.3123], ["As", 0.6151, 0.125, 0.3123], ["As", 0.885, 0.375, 0.3123], ["As", 0.6151, 0.625, 0.3123], ["As", 0.885, 0.875, 0.3123], ["Ga", 0.0, 0.0, 0.2676], ["In", 0.25, 0.25, 0.2676], ["Ga", 0.0, 0.5, 0.2676], ["In", 0.25, 0.75, 0.2676], ["Ga", 0.5, 0.0, 0.2676], ["In", 0.75, 0.25, 0.2676], ["Ga", 0.5, 0.5, 0.2676], ["In", 0.75, 0.75, 0.2676], ["As", 0.1151, 0.375, 0.223], ["As", 0.385, 0.125, 0.223], ["As", 0.1151, 0.875, 0.223], ["As", 0.385, 0.625, 0.223], ["As", 0.6151, 0.375, 0.223], ["As", 0.885, 0.125, 0.223], ["As", 0.6151, 0.875, 0.223], ["As", 0.885, 0.625, 0.223], ["Ga", 0.0, 0.25, 0.1784], ["In", 0.25, 0.0, 0.1784], ["Ga", 0.0, 0.75, 0.1784], ["In", 0.25, 0.5, 0.1784], ["Ga", 0.5, 0.25, 0.1784], ["In", 0.75, 0.0, 0.1784], ["Ga", 0.5, 0.75, 0.1784], ["In", 0.75, 0.5, 0.1784], ["As", 0.1151, 0.125, 0.1338], ["As", 0.385, 0.375, 0.1338], ["As", 0.1151, 0.625, 0.1338], ["As", 0.385, 0.875, 0.1338], ["As", 0.6151, 0.125, 0.1338], ["As", 0.885, 0.375, 0.1338], ["As", 0.6151, 0.625, 0.1338], ["As", 0.885, 0.875, 0.1338], ["Ga", 0.0016, 0.9951, 0.0882], ["In", 0.2502, 0.2515, 0.0891], ["Ga", 0.0048, 0.4912, 0.0887], ["In", 0.251, 0.7485, 0.0878], ["Ga", 0.5024, 0.9954, 0.0914], ["In", 0.7568, 0.2478, 0.0879], ["Ga", 0.5019, 0.4969, 0.0889], ["In", 0.7546, 0.7463, 0.0877], ["As", 0.1226, 0.3703, 0.0387], ["As", 0.3866, 0.1186, 0.0488], ["As", 0.113, 0.8662, 0.0389], ["As", 0.378, 0.6122, 0.0423], ["As", 0.6244, 0.3781, 0.0434], ["As", 0.8944, 0.1213, 0.0406], ["As", 0.6094, 0.8707, 0.0454], ["As", 0.8898, 0.6094, 0.0444], ["Ga", 0.0365, 0.2229, 0.9945], ["In", 0.2523, 0.007, 0.0019], ["Ga", 0.0114, 0.7116, 0.9975], ["In", 0.2325, 0.513, 0.9904], ["Ga", 0.5095, 0.2387, 0.0075], ["In", 0.7225, 0.0208, 0.0049], ["Ga", 0.5144, 0.7189, 0.0031], ["In", 0.7434, 0.511, 0.995], ["O", 0.9265, 0.2429, 0.8276], ["O", 0.0308, 0.4025, 0.8753], ["O", 0.3949, 0.8526, 0.8544], ["O", 0.6606, 0.1393, 0.7343], ["La", 0.0357, 0.6809, 0.6276], ["O", 0.4568, 0.8643, 0.5681], ["La", 0.0077, 0.2257, 0.5198], ["O", 0.3178, 0.2822, 0.8925], ["O", 0.6078, 0.1407, 0.9813], ["O", 0.6469, 0.6571, 0.87], ["La", 0.0877, 0.1348, 0.8021], ["O", 0.1688, 0.02, 0.7421], ["O", 0.2312, 0.2875, 0.8132], ["O", 0.6815, 0.9185, 0.6918], ["La", 0.0725, 0.8426, 0.8427], ["Ta", 0.4716, 0.5075, 0.5374], ["La", 0.5013, 0.0291, 0.6046], ["O", 0.8775, 0.578, 0.5763], ["La", 0.9921, 0.905, 0.7357], ["O", 0.8074, 0.6385, 0.4966], ["O", 0.8719, 0.0721, 0.7275], ["O", 0.4023, 0.2699, 0.7505], ["La", 0.2653, 0.2615, 0.6139], ["O", 0.6697, 0.858, 0.5034], ["O", 0.4541, 0.0914, 0.8723], ["La", 0.7484, 0.0382, 0.5105], ["O", 0.2432, 0.572, 0.7236], ["La", 0.3163, 0.7876, 0.9172], ["O", 0.3655, 0.7257, 0.7713], ["O", 0.9014, 0.3403, 0.5669], ["O", 0.9211, 0.7673, 0.9556], ["O", 0.4658, 0.6709, 0.6794], ["La", 0.5708, 0.7738, 0.7316], ["O", 0.1991, 0.9269, 0.591], ["O", 0.1218, 0.664, 0.5628], ["O", 0.8884, 0.5612, 0.656], ["O", 0.5344, 0.5839, 0.4873], ["Ta", 0.85, 0.6535, 0.7108], ["O", 0.9832, 0.7343, 0.694], ["O", 0.9736, 0.9675, 0.8019], ["O", 0.0605, 0.042, 0.4934], ["La", 0.6431, 0.1174, 0.9117], ["La", 0.0155, 0.1934, 0.69], ["O", 0.3665, 0.3941, 0.5575], ["O", 0.9759, 0.2808, 0.9474], ["La", 0.9789, 0.9577, 0.9453], ["O", 0.0466, 0.2844, 0.7512], ["O", 0.9061, 0.3146, 0.6495], ["O", 0.2352, 0.7462, 0.6526], ["O", 0.6505, 0.6576, 0.9863], ["La", 0.4712, 0.1229, 0.7163], ["O", 0.2181, 0.6695, 0.8425], ["La", 0.2276, 0.4472, 0.8549], ["O", 0.8619, 0.543, 0.7498], ["O", 0.7791, 0.9807, 0.9453], ["O", 0.4049, 0.9293, 0.7155], ["O", 0.5882, 0.3908, 0.5292], ["La", 0.9559, 0.7289, 0.5273], ["Ta", 0.4159, 0.3739, 0.922], ["O", 0.0743, 0.4653, 0.6052], ["O", 0.2065, 0.0074, 0.835], ["O", 0.8196, 0.7731, 0.7479], ["O", 0.12, 0.1682, 0.5795], ["Ta", 0.3178, 0.6245, 0.6763], ["La", 0.683, 0.7691, 0.9277], ["La", 0.1763, 0.4945, 0.5359], ["La", 0.2934, 0.7585, 0.5772], ["La", 0.2471, 0.9573, 0.6714], ["O", 0.3081, 0.5164, 0.6381], ["O", 0.6362, 0.2975, 0.8209], ["O", 0.8908, 0.8832, 0.4757], ["La", 0.9492, 0.4224, 0.7967], ["O", 0.8392, 0.5203, 0.8438], ["O", 0.6693, 0.0487, 0.8408], ["O", 0.9394, 0.8145, 0.59], ["O", 0.1285, 0.8887, 0.9082], ["O", 0.3239, 0.9617, 0.9468], ["La", 0.2443, 0.0307, 0.5266], ["O", 0.4765, 0.7571, 0.9508], ["O", 0.5911, 0.912, 0.8942], ["O", 0.3063, 0.4987, 0.9328], ["O", 0.1175, 0.515, 0.7899], ["O", 0.6248, 0.1304, 0.6541], ["O", 0.9132, 0.7449, 0.8667], ["La", 0.4872, 0.8062, 0.5032], ["La", 0.4772, 0.2282, 0.5169], ["La", 0.6988, 0.6078, 0.6186], ["O", 0.3646, 0.1036, 0.6506], ["O", 0.8745, 0.1005, 0.5584], ["O", 0.7352, 0.4281, 0.6078], ["La", 0.7873, 0.4539, 0.5214], ["O", 0.5759, 0.8488, 0.8033], ["Ta", 0.9191, 0.4369, 0.6135], ["O", 0.407, 0.3208, 0.9765], ["O", 0.795, 0.253, 0.8933], ["O", 0.192, 0.2706, 0.6784], ["O", 0.336, 0.5149, 0.7997], ["La", 0.3118, 0.9215, 0.78], ["O", 0.0354, 0.1253, 0.8868], ["O", 0.3949, 0.3932, 0.4707], ["O", 0.8098, 0.2581, 0.4944], ["O", 0.1112, 0.6213, 0.4762], ["O", 0.4594, 0.4688, 0.8742], ["O", 0.2719, 0.8292, 0.5053], ["O", 0.5371, 0.5983, 0.5763], ["Ta", 0.5274, 0.9564, 0.8435], ["O", 0.9936, 0.4371, 0.4959], ["La", 0.4435, 0.2423, 0.8205], ["O", 0.611, 0.6339, 0.7804], ["La", 0.7733, 0.6931, 0.8156], ["O", 0.7904, 0.5183, 0.9339], ["La", 0.6781, 0.4342, 0.8752], ["O", 0.1223, 0.1037, 0.9718], ["O", 0.7062, 0.6661, 0.6859], ["O", 0.3387, 0.6066, 0.5289], ["La", 0.2513, 0.0806, 0.8983], ["Ta", 0.228, 0.6402, 0.7839], ["O", 0.1094, 0.6249, 0.9652], ["O", 0.4593, 0.0546, 0.7934], ["O", 0.4342, 0.0049, 0.4885], ["O", 0.564, 0.3101, 0.9161], ["La", 0.4791, 0.6507, 0.8288], ["La", 0.7572, 0.1566, 0.7978], ["O", 0.6213, 0.1232, 0.5583], ["La", 0.0012, 0.0019, 0.6012], ["Ta", 0.9535, 0.2622, 0.8906], ["La", 0.9499, 0.5927, 0.9079], ["O", 0.0589, 0.9967, 0.6685], ["O", 0.2232, 0.2281, 0.5012], ["O", 0.1366, 0.7755, 0.774], ["O", 0.6171, 0.1315, 0.4634], ["La", 0.2346, 0.3648, 0.7439], ["O", 0.3789, 0.1384, 0.5674], ["La", 0.7551, 0.2174, 0.6026], ["Ta", 0.7402, 0.0612, 0.6911], ["O", 0.8455, 0.0846, 0.6463]]}, "structure_after_r2scan": {"lattice_angstrom": [[11.782, 0.0, 0.0], [0.0, 11.782, 0.0], [0.0, 0.0, 33.014]], "sites_fractional": [["Ga", 0.9914, 0.975, 0.45], ["In", 0.2643, 0.2882, 0.4459], ["Ga", 0.0097, 0.5203, 0.4482], ["In", 0.2218, 0.7385, 0.4555], ["Ga", 0.5037, 0.0355, 0.4412], ["In", 0.7357, 0.2437, 0.4378], ["Ga", 0.4793, 0.5014, 0.4446], ["In", 0.7533, 0.7672, 0.4552], ["As", 0.1091, 0.3831, 0.4019], ["As", 0.3777, 0.1447, 0.3988], ["As", 0.1148, 0.8704, 0.4032], ["As", 0.3728, 0.6385, 0.4043], ["As", 0.6117, 0.389, 0.4003], ["As", 0.8895, 0.1193, 0.4027], ["As", 0.6068, 0.8738, 0.4049], ["As", 0.8817, 0.6376, 0.404], ["Ga", 0.9998, 0.2486, 0.3573], ["In", 0.2488, 0.0001, 0.3582], ["Ga", 0.9992, 0.7488, 0.3571], ["In", 0.25, 0.5032, 0.3573], ["Ga", 0.5031, 0.2561, 0.3554], ["In", 0.7482, 0.9965, 0.3583], ["Ga", 0.4978, 0.7511, 0.3574], ["In", 0.7573, 0.5084, 0.3574], ["As", 0.1151, 0.125, 0.3123], ["As", 0.385, 0.375, 0.3123], ["As", 0.1151, 0.625, 0.3123], ["As", 0.385, 0.875, 0.3123], ["As", 0.6151, 0.125, 0.3123], ["As", 0.885, 0.375, 0.3123], ["As", 0.6151, 0.625, 0.3123], ["As", 0.885, 0.875, 0.3123], ["Ga", 0.0, 0.0, 0.2676], ["In", 0.25, 0.25, 0.2676], ["Ga", 0.0, 0.5, 0.2676], ["In", 0.25, 0.75, 0.2676], ["Ga", 0.5, 0.0, 0.2676], ["In", 0.75, 0.25, 0.2676], ["Ga", 0.5, 0.5, 0.2676], ["In", 0.75, 0.75, 0.2676], ["As", 0.1151, 0.375, 0.223], ["As", 0.385, 0.125, 0.223], ["As", 0.1151, 0.875, 0.223], ["As", 0.385, 0.625, 0.223], ["As", 0.6151, 0.375, 0.223], ["As", 0.885, 0.125, 0.223], ["As", 0.6151, 0.875, 0.223], ["As", 0.885, 0.625, 0.223], ["Ga", 0.0, 0.25, 0.1784], ["In", 0.25, 0.0, 0.1784], ["Ga", 0.0, 0.75, 0.1784], ["In", 0.25, 0.5, 0.1784], ["Ga", 0.5, 0.25, 0.1784], ["In", 0.75, 0.0, 0.1784], ["Ga", 0.5, 0.75, 0.1784], ["In", 0.75, 0.5, 0.1784], ["As", 0.1151, 0.125, 0.1338], ["As", 0.385, 0.375, 0.1338], ["As", 0.1151, 0.625, 0.1338], ["As", 0.385, 0.875, 0.1338], ["As", 0.6151, 0.125, 0.1338], ["As", 0.885, 0.375, 0.1338], ["As", 0.6151, 0.625, 0.1338], ["As", 0.885, 0.875, 0.1338], ["Ga", 0.001, 0.9955, 0.0882], ["In", 0.2496, 0.2521, 0.0888], ["Ga", 0.0053, 0.491, 0.0885], ["In", 0.2525, 0.7468, 0.0881], ["Ga", 0.5013, 0.9965, 0.091], ["In", 0.7559, 0.2483, 0.0881], ["Ga", 0.5025, 0.4965, 0.089], ["In", 0.754, 0.747, 0.0869], ["As", 0.1208, 0.3712, 0.0392], ["As", 0.3857, 0.12, 0.0489], ["As", 0.1116, 0.8652, 0.0421], ["As", 0.3789, 0.6103, 0.0435], ["As", 0.624, 0.3787, 0.044], ["As", 0.8913, 0.1214, 0.0421], ["As", 0.6067, 0.871, 0.0456], ["As", 0.8916, 0.6104, 0.0448], ["Ga", 0.0327, 0.2217, 0.996], ["In", 0.248, 0.0051, 0.0041], ["Ga", 0.0153, 0.7135, 0.9982], ["In", 0.2361, 0.5112, 0.9913], ["Ga", 0.5067, 0.242, 0.0073], ["In", 0.7192, 0.022, 0.0053], ["Ga", 0.512, 0.7187, 0.0031], ["In", 0.7429, 0.514, 0.9961], ["O", 0.9187, 0.2399, 0.8302], ["O", 0.0252, 0.4002, 0.8775], ["O", 0.3893, 0.8491, 0.8577], ["O", 0.6538, 0.1408, 0.7347], ["La", 0.0212, 0.6835, 0.6279], ["O", 0.4534, 0.8608, 0.5693], ["La", 0.0006, 0.2271, 0.5208], ["O", 0.3116, 0.2736, 0.8968], ["O", 0.6028, 0.14, 0.9825], ["O", 0.6373, 0.647, 0.8716], ["La", 0.0803, 0.132, 0.8039], ["O", 0.1567, 0.0149, 0.7444], ["O", 0.2258, 0.2803, 0.8153], ["O", 0.6676, 0.9177, 0.6941], ["La", 0.0565, 0.8404, 0.8442], ["Ta", 0.4555, 0.5073, 0.5382], ["La", 0.4938, 0.0276, 0.6045], ["O", 0.8604, 0.5795, 0.578], ["La", 0.9824, 0.9012, 0.7374], ["O", 0.8003, 0.634, 0.4945], ["O", 0.8616, 0.0675, 0.7294], ["O", 0.3937, 0.2599, 0.7524], ["La", 0.2607, 0.2621, 0.6175], ["O", 0.6673, 0.8549, 0.5052], ["O", 0.4518, 0.0873, 0.8748], ["La", 0.7439, 0.0367, 0.511], ["O", 0.2322, 0.5722, 0.7262], ["La", 0.2998, 0.7725, 0.9206], ["O", 0.3534, 0.7231, 0.7751], ["O", 0.8929, 0.3441, 0.5675], ["O", 0.9212, 0.767, 0.9581], ["O", 0.4546, 0.6535, 0.683], ["La", 0.558, 0.7671, 0.7331], ["O", 0.1984, 0.927, 0.5941], ["O", 0.11, 0.665, 0.5624], ["O", 0.8759, 0.5596, 0.658], ["O", 0.5282, 0.5851, 0.4892], ["Ta", 0.8392, 0.6516, 0.7118], ["O", 0.9713, 0.7342, 0.6949], ["O", 0.9595, 0.9674, 0.8043], ["O", 0.0533, 0.0403, 0.4952], ["La", 0.6392, 0.1144, 0.9114], ["La", 0.0061, 0.1875, 0.6919], ["O", 0.3483, 0.3996, 0.559], ["O", 0.9739, 0.2821, 0.9498], ["La", 0.9748, 0.9583, 0.9457], ["O", 0.0384, 0.2808, 0.7529], ["O", 0.9032, 0.3148, 0.6506], ["O", 0.2286, 0.7123, 0.6479], ["O", 0.6513, 0.6613, 0.9889], ["La", 0.463, 0.1159, 0.7167], ["O", 0.204, 0.6632, 0.8456], ["La", 0.2212, 0.4399, 0.8564], ["O", 0.8519, 0.5426, 0.7514], ["O", 0.7765, 0.9811, 0.9469], ["O", 0.3951, 0.9228, 0.7166], ["O", 0.5767, 0.3931, 0.5325], ["La", 0.9437, 0.7285, 0.5272], ["Ta", 0.4109, 0.3704, 0.9231], ["O", 0.0642, 0.4713, 0.607], ["O", 0.1961, 0.9999, 0.8363], ["O", 0.8077, 0.7712, 0.7493], ["O", 0.1125, 0.17, 0.5796], ["Ta", 0.3106, 0.5984, 0.6772], ["La", 0.6823, 0.7636, 0.9266], ["La", 0.1613, 0.4943, 0.5365], ["La", 0.2847, 0.7571, 0.5762], ["La", 0.2397, 0.9482, 0.6711], ["O", 0.3145, 0.4619, 0.652], ["O", 0.634, 0.2883, 0.8249], ["O", 0.8842, 0.8834, 0.4752], ["La", 0.9399, 0.4179, 0.7971], ["O", 0.835, 0.5186, 0.8458], ["O", 0.6647, 0.0417, 0.842], ["O", 0.9356, 0.821, 0.5883], ["O", 0.1217, 0.8827, 0.9091], ["O", 0.3143, 0.9504, 0.9502], ["La", 0.239, 0.0339, 0.5274], ["O", 0.4683, 0.7463, 0.9512], ["O", 0.5895, 0.9079, 0.896], ["O", 0.3041, 0.4992, 0.9331], ["O", 0.1087, 0.5079, 0.7922], ["O", 0.6169, 0.1276, 0.6544], ["O", 0.8927, 0.7466, 0.8701], ["La", 0.4845, 0.8073, 0.5042], ["La", 0.4751, 0.2272, 0.5176], ["La", 0.6751, 0.5958, 0.6226], ["O", 0.3587, 0.0957, 0.6522], ["O", 0.8667, 0.1015, 0.559], ["O", 0.7249, 0.421, 0.6116], ["La", 0.7765, 0.454, 0.5219], ["O", 0.574, 0.8393, 0.8061], ["Ta", 0.9088, 0.4384, 0.615], ["O", 0.4018, 0.3306, 0.9799], ["O", 0.7918, 0.2506, 0.8975], ["O", 0.1841, 0.2547, 0.6812], ["O", 0.3264, 0.5114, 0.8015], ["La", 0.3007, 0.917, 0.7815], ["O", 0.0313, 0.1221, 0.8898], ["O", 0.3934, 0.3936, 0.4721], ["O", 0.8028, 0.2605, 0.4948], ["O", 0.1012, 0.6242, 0.4765], ["O", 0.4525, 0.4569, 0.8738], ["O", 0.2676, 0.8337, 0.5057], ["O", 0.5106, 0.5964, 0.5796], ["Ta", 0.5216, 0.9482, 0.8449], ["O", 0.9871, 0.4382, 0.4958], ["La", 0.4408, 0.2365, 0.8216], ["O", 0.5989, 0.6262, 0.7819], ["La", 0.7613, 0.6891, 0.8155], ["O", 0.7848, 0.5199, 0.9351], ["La", 0.6719, 0.4284, 0.8761], ["O", 0.1166, 0.1001, 0.9757], ["O", 0.6935, 0.665, 0.6878], ["O", 0.3248, 0.6064, 0.5258], ["La", 0.252, 0.0684, 0.8986], ["Ta", 0.2161, 0.6357, 0.7865], ["O", 0.1236, 0.6365, 0.9677], ["O", 0.4536, 0.0437, 0.7963], ["O", 0.431, 0.0091, 0.4898], ["O", 0.5601, 0.3092, 0.9205], ["La", 0.4686, 0.6453, 0.8309], ["La", 0.7553, 0.1441, 0.7983], ["O", 0.6162, 0.1223, 0.5588], ["La", 0.9957, 0.0045, 0.6018], ["Ta", 0.9494, 0.2593, 0.8927], ["La", 0.9422, 0.5895, 0.9068], ["O", 0.0521, 0.9879, 0.6695], ["O", 0.2167, 0.2287, 0.5012], ["O", 0.1226, 0.7705, 0.777], ["O", 0.6138, 0.1315, 0.4636], ["La", 0.2285, 0.3595, 0.7447], ["O", 0.3739, 0.1422, 0.5683], ["La", 0.749, 0.2161, 0.6041], ["Ta", 0.7302, 0.0584, 0.692], ["O", 0.8389, 0.0836, 0.648]]}, "definitions": "The barrier for holes is the channel's valence edge less the insulator's, and that for electrons is the insulator's conduction edge less the channel's. By our own rule, the glass's valence edge passes over one filled level for every 20 anions, which in oxides usually puts it 0.2 to 0.7 eV under the highest, and with nitrogen can put it further. Its conduction edge passes over up to as many empty levels that are spread over fewer than ten atoms.", "run_times": ["r²SCAN and HSE06 on the channel's crystal in our DFT code (8 atoms): 279 s on 16 vCPUs (AMD EPYC).", "melt, quench and vibrations of the glass with PET-MAD, 6 runs (92 atoms): 777 to 932 s each on 4 vCPUs (Intel Xeon).", "r²SCAN relaxation of the glass in our DFT code, 6 runs (92 atoms): 192 to 1,017 s each on 16 vCPUs (AMD EPYC, Intel Xeon).", "levels of the glass in our DFT code, once with HSE06 and twice with dielectric-dependent PBE0, 6 runs (92 atoms): 218 to 322 s each on 16 vCPUs (AMD EPYC).", "melt and quench of the insulator on the channel with PET-MAD, 10 runs (224 atoms): 436 to 1,439 s each on 16 vCPUs (AMD EPYC, Intel Xeon).", "r²SCAN relaxation of the stack in our DFT code, 10 runs (224 atoms): 288 to 660 s each on 16 vCPUs (AMD EPYC, Intel Xeon)."]}